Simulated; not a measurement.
{"formula": "Dy3Co2Ge4", "space_group": "C2/m", "property": "magnetic ground state among collinear orders", "method": {"name": "r²SCAN", "program": "our DFT code", "known_error": "On metals of V to Ni other than oxides and halides in our tests, it told rightly whether a magnet has a net moment or is an antiferromagnet in 82 of 96, made strong magnets' net moments 14% too large on average, and gave moments to 13 of 22 that have no magnetic order. Its competing phases and elements may have used one too. Put on one zero, their energies agreed within 0.13 meV per atom in nine of ten, but about one magnetic run in fifty ended in another state."}, "notes": ["The moments are spins alone, and a site's is that within a sphere whose radius is about 0.4 of its atom's shortest bond.", "Dy is calculated as trivalent, with its 4f electrons held in the core, so their moment and levels are left out. Its PAW file is pslibrary's, regenerated with an added f projector that was set by agreement with VASP.", "r²SCAN puts the magnetic metals Cr, Fe and Co too low in energy beside many of their compounds, so one that has been made can seem unstable, most of all where that element is among its competing phases.", "r²SCAN can give a metal moments that are too large, or that the real one lacks, and can choose the wrong order."], "caution": "Some of these results are doubtful; see the notes after them.", "values": {"magnetic_order_without_4f_moments": "antiferromagnetic", "kind_of_order_is_decided_in_this_method": true, "net_moment_without_4f_moments_μB_per_formula_unit": 0.0, "site_moments_without_4f_moments_μB": {"Co": [1.19, -1.19]}, "list_of_orders": [{"order": "the ground state's order (spins opposed in half of the Co–Co pairs at 3.05 Å, all at 5.01 Å and all at 5.92 Å)", "energy_meV_per_magnetic_atom": -12.7}, {"order": "spins opposed in none of the Co–Co pairs at 3.05 Å, all at 5.01 Å and none at 5.92 Å", "energy_meV_per_magnetic_atom": -11.8}, {"order": "spins opposed in half of the Co–Co pairs at 3.05 Å, none at 5.01 Å and all at 5.92 Å", "energy_meV_per_magnetic_atom": -5.1}, {"order": "spins opposed in half of the Co–Co pairs at 3.05 Å, all at 5.01 Å and none at 5.92 Å", "energy_meV_per_magnetic_atom": -2.7}, {"order": "parallel spins", "energy_meV_per_magnetic_atom": 0}, {"order": "spins opposed in all of the Co–Co pairs at 3.05 Å, none at 5.01 Å and none at 5.92 Å", "energy_meV_per_magnetic_atom": 19.5}]}, "structure": {"cell": {"a": 10.585, "b": 4.15, "c": 8.023, "beta": 107.91}, "sites": [["Dy", "2a", 0, 0, 0], ["Dy", "4i", 0.3746, 0, 0.3088], ["Co", "4i", 0.3109, 0, 0.6335], ["Ge", "4i", 0.0968, 0, 0.4], ["Ge", "4i", 0.2902, 0, 0.9211]], "relaxed_in": "r²SCAN", "starting_structure": "a calculated one from the Materials Project"}, "ground_state": {"method": "r²SCAN", "program": "our DFT code", "energy_above_hull_meV_per_atom": 12}, "notes_on_the_results": {"notes": ["By their coarse meshes of k-points, the list's energies can be several meV off.", "Spins are opposed in half of the Co–Co pairs at 2.98 Å and in all at 4.15 Å. The spins form (110) layers 1.4 to 2.4 Å apart, two up and two down.", "This is the lowest state found from 13 collinear starts. The list's distances and energies, per Co, are from rougher runs with fewer k-points, on the structure relaxed from parallel spins. With the two compared states relaxed and with the full k-points, this state lies 21 meV per Co below parallel spins. The list leaves out further states, from +7.9 up."]}}